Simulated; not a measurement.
{"formula": "MnSnRuO6", "space_group": "P4_2nm", "property": "refractive index and optical absorption", "method": {"name": "r²SCAN+U by independent particles, moved to HSE06's gap, without excitons, local fields, phonons or spin–orbit coupling", "program": "dft", "known_error": "We have no test on magnets, and in our tests on 54 other crystals with direct gaps over 1.2 eV, it missed the refractive index measured below the gap by 3% on average."}, "notes": ["Spin–orbit coupling, which is left out, may change the gap and this spectrum.", "The onsets share the error of HSE06's gap. In our tests on 44 magnetic insulators of 3d metals, HSE06 missed the measured gap, mostly an edge of absorption, by 0.7 eV on average, and was usually too wide.", "Coordinates of k are in the reciprocal axes of the conventional cell.", "The remaining notes are on the crystal's structure and ground state.", "The magnetic orders were compared without spin–orbit coupling, which is strong on Ru, and can change which is lowest.", "r²SCAN+U can choose the wrong magnetic order, or give one to a crystal that really has none."], "caution": "Some of these results are doubtful; see the notes after them.", "values": {"refractive_index_at_long_wavelengths": 2.75, "electronic_permittivity": 7.58, "refractive_index_at_589_nm": 3.64, "refractive_index_at_589_nm_by_polarisation": {"across c": 3.45, "along c": 3.99}, "birefringence_at_long_wavelengths": 0.296, "birefringence_at_589_nm": 0.541, "abbe_number": null, "onset_of_direct_absorption_at_1_per_μm_eV": 1.54, "onset_above_band_gap_eV": 0.12, "onset_of_direct_absorption_at_10_per_μm_eV": 2.08, "direct_absorption_at_589_nm_per_μm": 14, "efficiency_of_an_ideal_solar_cell_0.5_μm_thick_by_direct_absorption_percent": 27.8}, "structure": {"cell": {"a": 4.574, "c": 9.219}, "sites": [["Mn", "2a", 0, 0, 0], ["Sn", "2a", 0, 0, 0.3329], ["Ru", "2a", 0, 0, 0.6663], ["O", "4c", 0.1839, 0.1839, 0.8387], ["O", "4c", 0.2007, 0.2007, 0.5031], ["O", "4c", 0.1961, 0.1961, 0.1583]], "relaxed_in": "r²SCAN+U (U = 1.7 eV on Mn)", "starting_structure": "a calculated one from the Alexandria database"}, "ground_state": {"method": "r²SCAN+U", "program": "dft", "energy_above_hull_meV_per_atom": 46, "magnetic_order": "ferrimagnetic"}, "notes_on_the_results": {"notes": ["Every transition is moved up by 1.33 eV, which makes the least direct gap 1.54 eV, as in HSE06. The band gap in HSE06 is 1.43 eV, and without phonons nothing is absorbed between the two.", "The transition across r²SCAN+U's least direct gap, at a point near k = (0.5, 0.29, 0.5), is weak: its Kane energy 2|p|²/m is 0.03 eV, as a mean over polarisations (0.03 across c and 0.01 along c). No transition at that point up to 3.0 eV higher has a mean Kane energy of 1 eV.", "The polarisations' onsets lie close together: their spread, from where one reaches 1 per μm to where all do, is 0.02 eV.", "Up to 9 eV, the mean ε₂, smoothed by 0.1 eV, has peaks of 7.1 at 2.3 eV, 9.0 at 4.4 eV, 6.4 at 6.0 eV and 6.2 at 7.8 eV.", "Light of 589 nm lies above the direct gap, so the index there is the real part of a complex one, which we haven't tested and which can change fast with the wavelength. The mean index doesn't rise from 656 nm to 486, where it is 3.25 and 2.46, so it has no Abbe number.", "Sunlight (AM1.5G) offers 31.8 mA/cm² above the band gap of 1.43 eV, of which a film 500 nm thick on a mirror, with no reflection at its front, absorbs 26.9 by direct transitions. With only the radiative loss of a perfect absorber with that gap, a film's efficiency would be 27.8%. That is as uncertain as the absorption near the edge.", "The shift exceeds the gap that it corrects, so the strength of the absorption near the edge is uncertain. Where that absorption is strong, the index is uncertain too, even at long wavelengths. In a magnet one shift for all transitions is crude, and those within an ion's own shell, which colour many such crystals, are missing.", "HSE06 can hold up moments and open a false gap in a compound of a 4d or 5d metal that is really a metal, as many ruthenates and molybdates are.", "The remaining notes are on the crystal's structure and ground state.", "The crystal has moments on Ru, which has no U, and in our tests on such compounds so narrow a gap in r²SCAN+U was typically a seventh of HSE06's."]}, "run_times": {"this_property": ["HSE06 single point with band energies (18 atoms, 75 k-points, bands at 8 k-points, spin-polarised): 58 s on 16 vCPUs (AMD EPYC).", "r²SCAN+U single point with independent-particle optics (18 atoms, 192 k-points, 48-point k-mesh for the optics, 148 bands, k·p interpolation between the k-points, spin-polarised): 2.5 min on 4 vCPUs (AMD EPYC).", "r²SCAN+U single point with independent-particle optics (18 atoms, 192 k-points, 1 k-point for the optics, 41 empty bands, spin-polarised): 2.3 min on 4 vCPUs (AMD EPYC).", "Together these used 35 vCPU-minutes."]}}